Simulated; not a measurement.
{"formula": "NaLiUI6", "space_group": "P-31c", "property": "orbital make-up of the electronic states", "method": {"name": "r²SCAN+U (U = 1 eV on uranium), with Löwdin's projections of the states", "program": "dft", "known_error": "We haven't tested it with a U on an f shell, and without a U another choice of orbitals often changes a share by 10 to 60% of itself, and typically moves a centre by 0.1 eV, or by 0.3 for an early metal's d and 0.7 for a metal's p."}, "notes": ["The DFT code projects the states on free atoms' orbitals, made orthogonal by Löwdin's method, and our own script averages over energy, so counts and shares are approximate.", "A shell's centre is the mean energy of the middle 80% of its filled states, over all its element's atoms, and its marks are the means around their 10% and 90% points. Its count includes its share of the bonds, so a formally empty shell has one too.", "Energies are from the valence-band top, and states are counted down to −12 eV, or −17 for U 6d and I 5p. A shell may have gaps between its marks, so its centre is a mean and needn't be a level. Weight in a distant band can pull a mark far out, and the centre too.", "The U lowers the filled states of the shell that it acts on and raises the empty ones, so these figures depend on its size.", "In reality the 5f states of U are much changed by spin–orbit coupling and by correlation, which are left out, so their figures are only a rough guide.", "The shares of the highest filled and the lowest empty state are means over any states that are degenerate with them. Those within 0.3 eV can differ, since a flatter band nearby can outweigh that state.", "The rest of the states lies in shells that aren't named, such as most elements' outer s, or in no orbital, as between the atoms. Most metals' empty p shells aren't projected on, so their neighbours' counts and shares take in part of that weight.", "The d shell of U is wide enough to take in part of the neighbours' states, so its weight in the filled states can be too high.", "These states are calculated without spin–orbit coupling, which would split I 5p.", "The remaining notes are on the crystal's structure and ground state.", "The ground state's moments on uranium are the spins alone, without the orbital moments that spin–orbit coupling brings. The real moments on uranium, and their order, may be quite different, or they may vanish.", "In our tests on UO₂, CeO₂ and CeF₃, the gap in r²SCAN+U was about 1 to 3 eV too narrow (against the measured gaps in Chen and Kaltsoyannis, J. Phys. Chem. C 126, 11426, 2022; Lukens et al., Chemical Science, 2023; and Itoh et al., Journal of Luminescence, 2009).", "With spin–orbit coupling a gap in r²SCAN+U is usually too narrow, so it needn't be nearer the real one than the gap without.", "r²SCAN+U can choose the wrong magnetic order, or give one to a crystal that really has none."], "caution": "The crystal's structure or ground state is in some doubt; see the notes after the results.", "values": {"filled_shells": {"U 6d": {"electrons_per_atom": 2.3, "centre_eV": null, "lower_mark_eV": null, "upper_mark_eV": -1.1}, "U 5f": {"electrons_per_atom": 2.8, "centre_eV": -0.77, "lower_mark_eV": -1.5, "upper_mark_eV": -0.2}, "I 5p": {"electrons_per_atom": 5.3, "centre_eV": -1.37, "lower_mark_eV": -2.5, "upper_mark_eV": -0.4}}, "shares_within_0.3_eV_of_the_valence_band_top_percent": {"I 5p": 66, "U 5f": 33, "U 6d": 1, "the rest": 1}, "shares_within_0.3_eV_of_the_conduction_band_bottom_percent": {"U 5f": 82, "I 5p": 16, "the rest": 2}, "shares_of_the_highest_filled_state_percent": {"I 5p": 68, "U 5f": 32, "the rest": 1}, "shares_of_the_lowest_empty_state_percent": {"U 5f": 85, "I 5p": 13, "the rest": 2}}, "structure": {"cell": {"a": 7.597, "c": 14.406}, "sites": [["Na", "2b", 0, 0, 0], ["Li", "2c", "1/3", "2/3", 0.25], ["U", "2d", "2/3", "1/3", 0.25], ["I", "12i", 0.0001, 0.3503, 0.6286]], "relaxed_in": "r²SCAN+U (U = 1 eV on uranium)", "starting_structure": "a calculated one from the Alexandria database"}, "ground_state": {"method": "r²SCAN+U", "program": "dft", "energy_above_hull_meV_per_atom": 19, "magnetic_order": "antiferromagnetic", "kind_of_order_is_decided_in_this_method": false}, "notes_on_the_results": {"notes": ["Part of U 6d lies far down, among the s bands, which pull its lower mark down to −11.5 eV, and can pull its centre too, which comes out at −3.08 eV, so neither is given as a value.", "The remaining notes are on the crystal's structure and ground state.", "The magnetic order is undecided, since the lowest states are too close to rank with confidence. The spins lie 7.6 Å or more apart and hardly couple, so they would be paramagnetic at all but the lowest temperatures.", "The gap depends on the order: in r²SCAN+U and on the same k-points, another state, with a net moment of 2.0 μB per formula unit, has a gap that is 0.07 eV narrower.", "The electrons with a U may settle in several states, and this is the lowest that a search found in this cell.", "The ground state's band edges weren't searched for again with spin–orbit coupling, so its gap with that may be too wide."]}, "run_times": {"this_property": ["r²SCAN+U single point with density of states (36 atoms, 36 k-points, 160-point k-mesh for the density of states, spin-polarised): 7.8 min on 16 vCPUs (Intel Xeon)."]}}